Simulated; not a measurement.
{"formula": "K2Ca(SO4)2·H2O", "space_group": "P2_1/m", "property": "band gap under pressure", "method": {"name": "r²SCAN, from cells of slightly less and more volume with the shape and atoms relaxed, at 0 K", "program": "dft", "known_error": "In our tests of r²SCAN on nine mostly stiff crystals without moments, the gap's dE/d ln V was on average 1.0 eV from the measured one and its dE/dP 7 meV per GPa, though a soft crystal's error per GPa can be many times that."}, "notes": ["The remaining notes are on the crystal's structure and ground state.", "The gap in r²SCAN is typically 20 to 30% too narrow, by our tests."], "structure": {"cell": {"a": 6.23, "b": 7.119, "c": 9.741, "beta": 103.94}, "sites": [["K", "4f", 0.1954, 0.0078, 0.3359], ["Ca", "2e", 0.3333, 0.25, 0.9673], ["H", "4f", 0.4038, 0.6397, 0.7518], ["S", "2e", 0.2665, 0.25, 0.6381], ["S", "2e", 0.8393, 0.25, 0.9886], ["O", "2e", 0.0182, 0.25, 0.1183], ["O", "2e", 0.0525, 0.25, 0.5314], ["O", "2e", 0.4499, 0.25, 0.5657], ["O", "2e", 0.5009, 0.25, 0.2231], ["O", "2e", 0.9427, 0.25, 0.8664], ["O", "4f", 0.2804, 0.0828, 0.7317], ["O", "4f", 0.3063, 0.5832, 0.0199]], "relaxed_in": "r²SCAN", "starting_structure": "a measured one from the Crystallography Open Database"}, "values": {"gap_slope_with_pressure_meV_per_GPa": 147, "gap_slope_with_log_volume_eV": -5.58, "least_direct_gap_slope_with_log_volume_eV": -5.58, "hydrostatic_bulk_modulus_GPa": 38.0}, "ground_state": {"method": "r²SCAN", "program": "dft", "energy_above_hull_meV_per_atom": 0, "band_gap_eV": 6.32, "magnetic_order": "none"}, "notes_on_the_results": {"notes": ["With 2% less and more volume (steps of 0.02 in ln V), and the shape and atoms relaxed, the pressure changes by +0.81 and −0.71 GPa, which is a bulk modulus of 38.0 GPa. Each 1% of volume changes a by 0.32%, b by 0.20% and c by 0.42%, and the angles too.", "The r²SCAN gap changes by +112 meV when squeezed and by −111 meV when stretched, so dE/d ln V is −5.58 eV and dE/dP is 146.7 meV per GPa.", "The gap stays direct, so the least direct gap has nearly the same slope."]}, "run_times": {"this_property": ["r²SCAN relaxation in a fixed cell, 7 runs (32 atoms, 90 k-points): from 22 s (4 steps) to 50 s (7 steps) on 16 vCPUs (AMD EPYC), summing to 4.0 min.", "r²SCAN single point with band energies, 3 runs (32 atoms, 24 k-points, bands at 56 k-points): 16 to 19 s each on 16 vCPUs (AMD EPYC), summing to 52 s.", "Together these used 79 vCPU-minutes."]}}